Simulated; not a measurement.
{"formula": "CdZn4Se5", "space_group": "I-4m2", "property": "Bader charges", "method": {"name": "r²SCAN, with Bader's analysis of the density", "program": "our DFT code", "known_error": "In our tests on over 100 crystals, our DFT code's and VASP's mean charges of an element differed by 0.01 e in the median, and by about 0.3 e at most, in perchlorates, where our DFT code's match a calculation with all the electrons."}, "notes": ["A Bader charge is not an oxidation state: in a salt it's usually smaller, and in an alloy it also counts how the atoms share the space.", "Our own script averages the atoms' charges, and gives any maximum of the density on a bond between two like atoms of a non-metal or metalloid to those atoms.", "The remaining notes are on the crystal's structure and ground state.", "The gap in r²SCAN is typically 20 to 30% too narrow, by our tests."], "caution": "The crystal's structure or ground state is in some doubt; see the notes after the results.", "structure": {"cell": {"a": 4.058, "c": 28.981}, "sites": [["Cd", "2a", 0, 0, 0], ["Zn", "4e", 0, 0, 0.2019], ["Zn", "4e", 0, 0, 0.3944], ["Se", "2c", 0, 0.5, 0.25], ["Se", "4f", 0, 0.5, 0.0578], ["Se", "4f", 0, 0.5, 0.6538]], "relaxed_in": "r²SCAN", "starting_structure": "a calculated one from the Materials Project"}, "values": {"mean_charges_e": {"Cd": 0.8, "Zn": 0.84, "Se": -0.83}, "mean_basin_volumes_Å3": {"Cd": 21.6, "Zn": 14.8, "Se": 31.6}}, "ground_state": {"method": "r²SCAN", "program": "our DFT code", "energy_above_hull_meV_per_atom": 9, "magnetic_order": "none"}, "notes_on_the_results": {"notes": ["The remaining notes are on the crystal's structure and ground state.", "Learned potentials relaxed some other structures of this formula and put them higher, and DFT didn't calculate them, so one may still be lower."]}, "run_times": {"this_property": ["Our DFT code, r²SCAN single point with Bader charges (10 atoms, 243 k-points): 11 s on 4 vCPUs (AMD EPYC)."]}}